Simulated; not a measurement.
{"formula": "HfZrCu", "space_group": "Cmcm", "property": "Bader charges", "method": {"name": "r²SCAN, with Bader's analysis of the density", "program": "our DFT code", "known_error": "In our tests on over 100 crystals, our DFT code's and VASP's mean charges of an element differed by 0.01 e in the median, and by about 0.3 e at most, in perchlorates, where our DFT code's match a calculation with all the electrons."}, "notes": ["A Bader charge is not an oxidation state: in a salt it's usually smaller, and in an alloy it also counts how the atoms share the space.", "Our own script averages the atoms' charges, and gives any maximum of the density on a bond between two like atoms of a non-metal or metalloid to those atoms.", "Electrons between the atoms, as in an electride, count as an atom's unless the density has a maximum there.", "The values leave out spin–orbit coupling."], "values": {"mean_charges_e": {"Hf": 0.34, "Zr": 0.9, "Cu": -1.24}, "mean_basin_volumes_Å3": {"Hf": 20.3, "Zr": 17.2, "Cu": 19.3}}, "structure": {"cell": {"a": 4.511, "b": 11.164, "c": 4.509}, "sites": [["Hf", "4c", 0, 0.0943, 0.25], ["Zr", "4c", 0, 0.4041, 0.25], ["Cu", "4c", 0, 0.7499, 0.25]], "relaxed_in": "r²SCAN", "starting_structure": "a calculated one from the Alexandria database"}, "ground_state": {"method": "r²SCAN", "program": "our DFT code", "energy_above_hull_meV_per_atom": 6, "magnetic_order": "none"}, "notes_on_the_results": {"notes": ["The remaining notes are on the crystal's structure and ground state.", "The crystal lies 6 meV per atom above another structure of this formula, one from OQMD in space group I4mm."]}, "run_times": {"this_property": ["Our DFT code, r²SCAN single point with Bader charges (6 atoms, 864 k-points): 69 s on 4 vCPUs (Intel Xeon)."]}}